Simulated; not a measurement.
{"formula": "CsK2TiBr6", "space_group": "P1", "property": "band gap", "method": {"name": "HSE06, without phonons or spin–orbit coupling", "program": "dft", "known_error": "In our tests on 44 magnetic insulators of 3d metals, HSE06 missed the measured gap, mostly an edge of absorption, by 0.7 eV on average, and was usually too wide."}, "notes": ["Excitations within a partly filled d shell can absorb light far below this gap.", "Coordinates of k are in the reciprocal axes of the conventional cell.", "The remaining notes are on the crystal's structure and ground state.", "r²SCAN+U+rVV10 can choose the wrong magnetic order, or give one to a crystal that really has none.", "A U can give moments to a compound with one d electron that really has none, as it does the metal SrVO₃, and VO₂, whose ions really pair.", "With a U, an order of the d orbitals can distort a crystal far more than it really does."], "caution": "The crystal's structure or ground state is in some doubt; see the notes after the results.", "values": {"band_gap_eV": 2.67, "gap_type": "direct", "valence_top_at": "zone-boundary point k = (0.5, 0, 0)", "conduction_bottom_at": "zone-boundary point k = (0.5, 0, 0)", "least_direct_gap_eV": 2.67, "sizes_of_the_largest_moments_within_atomic_spheres_μB": {"Ti": 0.88}}, "structure": {"cell": {"a": 7.937, "b": 7.984, "c": 8.222, "alpha": 90.33, "beta": 118.71, "gamma": 119.48}, "sites": [["Cs", "1a", 0, 0, 0], ["K", "1a", 0.5638, 0.2825, 0.8435], ["K", "1a", 0.6051, 0.8063, 0.405], ["Ti", "1a", 0.9738, 0.487, 0.4565], ["Br", "1a", 0.0871, 0.4243, 0.2252], ["Br", "1a", 0.0981, 0.2819, 0.6732], ["Br", "1a", 0.3954, 0.8231, 0.6703], ["Br", "1a", 0.5642, 0.145, 0.2237], ["Br", "1a", 0.8067, 0.6638, 0.2247], ["Br", "1a", 0.8513, 0.5753, 0.6702]], "relaxed_in": "r²SCAN+U+rVV10 (U = 1.4 eV on Ti)", "starting_structure": "a calculated one from the Alexandria database"}, "ground_state": {"method": "r²SCAN+U+rVV10", "program": "dft", "energy_above_hull_meV_per_atom": 77, "band_gap_eV": 1.79, "magnetic_order": "ferromagnetic", "kind_of_order_is_decided_in_this_method": false}, "notes_on_the_results": {"notes": ["Both edges belong to the majority spin.", "The remaining notes are on the crystal's structure and ground state.", "The crystal's relaxation began in space group R3 with 10 atoms in the primitive cell, and didn't keep that symmetry.", "The magnetic order is undecided, since the lowest states are too close to rank with confidence. The spins lie 7.9 Å or more apart and hardly couple, so they would be paramagnetic at all but the lowest temperatures.", "The gap depends on the order: in r²SCAN+U+rVV10 and on the same k-points, another state, with opposed spins and no net moment, has a gap that is 0.06 eV wider."]}, "run_times": {"this_property": ["HSE06 single point with band energies (10 atoms, 3×3×3 k-mesh, bands at 8 k-points, spin-polarised): 53 s on 16 vCPUs (AMD EPYC)."]}}